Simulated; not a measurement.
{"formula": "C10H22O4", "space_group": "P2_1/c", "property": "band gap", "method": {"name": "HSE06, without phonons or spin–orbit coupling, but for the values that name the coupling", "program": "dft", "known_error": "In our tests on crystals of molecules or rare-gas atoms, HSE06's gap was 2 to 4.6 eV narrower than our G₀W₀'s and 3.8 narrower than one measured band gap, though 0.3 above one edge of absorption."}, "notes": ["HSE06's band edges were sought on its k-mesh, at points where the ground state's bands lie at or near their edges, and where its own levels pointed to a narrower gap. So a place that symmetry doesn't fix is usually taken from those bands, and is only rough.", "Coordinates of k are in the reciprocal axes of the conventional cell."], "structure": {"cell": {"a": 8.378, "b": 6.804, "c": 9.488, "beta": 101.62}, "sites": [["C", "4e", 0.0171, 0.1059, 0.4815], ["C", "4e", 0.1252, 0.7036, 0.1211], ["C", "4e", 0.2804, 0.721, 0.0632], ["C", "4e", 0.4197, 0.6844, 0.6697], ["C", "4e", 0.4177, 0.2054, 0.8771], ["H", "4e", 0.0188, 0.6261, 0.7379], ["H", "4e", 0.0673, 0.1496, 0.0985], ["H", "4e", 0.1209, 0.1074, 0.4266], ["H", "4e", 0.1512, 0.6157, 0.22], ["H", "4e", 0.2564, 0.6962, 0.462], ["H", "4e", 0.3172, 0.5729, 0.0377], ["H", "4e", 0.3182, 0.1392, 0.7997], ["H", "4e", 0.3916, 0.5296, 0.6834], ["H", "4e", 0.3875, 0.1393, 0.3857], ["H", "4e", 0.4279, 0.7474, 0.2757], ["H", "4e", 0.4208, 0.1382, 0.9823], ["O", "4e", 0.0598, 0.2087, 0.6142], ["O", "4e", 0.0734, 0.6053, 0.6569]], "relaxed_in": "r²SCAN+rVV10", "starting_structure": "a measured one from the Crystallography Open Database"}, "values": {"band_gap_eV": 7.44, "gap_type": "indirect", "valence_top_at": "zone-boundary point k = (0, 0.5, 0.5)", "conduction_bottom_at": "Γ", "least_direct_gap_eV": 7.57, "least_direct_gap_at": "near k = (0, 0.3, 0)", "band_gap_with_spin_orbit_eV": 7.44}, "ground_state": {"method": "r²SCAN+rVV10", "program": "dft", "energy_above_hull_meV_per_atom": 103, "band_gap_eV": 6.21, "magnetic_order": "none"}, "notes_on_the_results": {"notes": ["Spin–orbit coupling doesn't change the gap in r²SCAN on this structure, and so is taken not to change HSE06's.", "The remaining notes are on the crystal's structure and ground state.", "Its volume ends 6% smaller than in the measured structure from which it began. The calculation leaves out thermal and zero-point expansion."]}, "run_times": {"this_property": ["HSE06 single point with band energies (72 atoms, 12 k-points, bands at 8 k-points): 33 s on 16 vCPUs (Intel Xeon).", "r²SCAN single point, 2 runs (72 atoms): 7 s (18 k-points) and 21 s (80 k-points) on 16 vCPUs (Intel Xeon).", "r²SCAN single point with band energies, 3 runs (72 atoms, 18 k-points): from 13 s (bands at 50 k-points) to 28 s (bands at 66 k-points) on 16 vCPUs (Intel Xeon), summing to 59 s.", "r²SCAN+SOC single point with band energies (72 atoms, 18 k-points, with a search for the band edges over many further k-points): 41 s on 16 vCPUs (Intel Xeon).", "Together these used 43 vCPU-minutes.", "Of these, the runs added for a study of the band edges with spin–orbit coupling (methods run: r²SCAN, r²SCAN+SOC) used 34 vCPU-minutes.", "A calculation may also rest on runs that weren't added for it."]}}